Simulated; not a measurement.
{"formula": "Co2FeO4", "space_group": "Imma", "property": "a calculation that gave no result", "of": {"calculation": "a slab", "settings": {"faces": 3, "most_electrons": 3000, "hybrid_electrons": 1650, "states": true, "thickness": 12, "hybrid": true}, "face": "(0 1 1)", "cut": "1 of 2"}, "method": {"name": "a slab, for the crystal as relaxed in r²SCAN+U (U = 2.3 eV on Co and 2.5 eV on Fe)", "program": "dft"}, "notes": ["The remaining notes are on the crystal's structure and ground state.", "In our tests on oxides, the gap in r²SCAN with a U missed measured ones by 0.5 eV on average, and was about as often too wide as too narrow.", "r²SCAN+U can choose the wrong magnetic order, or give one to a crystal that really has none."], "caution": "Some of these results are doubtful; see the notes after them.", "structure": {"cell": {"a": 5.822, "b": 5.88, "c": 8.279}, "sites": [["Co", "4c", 0.25, 0.25, 0.25], ["Co", "4e", 0, 0.25, 0.6229], ["Fe", "4a", 0, 0, 0], ["O", "8h", 0, 0.0299, 0.2437], ["O", "8i", 0.2329, 0.25, 0.0171]], "relaxed_in": "r²SCAN+U (U = 2.3 eV on Co and 2.5 eV on Fe)", "starting_structure": "a calculated one from the Materials Project"}, "ground_state": {"method": "r²SCAN+U", "program": "dft", "energy_above_hull_meV_per_atom": 29, "magnetic_order": "ferrimagnetic"}, "notes_on_the_results": {"notes": ["Those differ slightly, which adds to the error of any difference between the runs, and can by itself fail a check.", "The slab of (0 1 1) gave no values. A run needed more time or memory than it was given."]}, "run_times": {"this_calculation": ["The learned potential PET-OMat, first guess at the structure, which DFT may not use (14 atoms): 10 s on 4 vCPUs (AMD EPYC).", "The learned potential PET-OMat, screening and relaxations of candidate slabs, 3 runs (at most 96 atoms): from 2.2 min (1 face) to 7.0 min (12 faces) on 16 vCPUs (AMD EPYC), summing to 13 min.", "r²SCAN+U single point, 25 runs (spin-polarised): from 14 s (14 atoms, 225 k-points) to 86 min (70 atoms, 100 k-points, cell with vacuum) on 16 vCPUs, summing to 4.8 h.", "r²SCAN+U single point, 3 runs (14 atoms, 96 k-points, spin-polarised): 30 to 44 s each on 4 vCPUs (Intel Xeon), summing to 1.8 min.", "r²SCAN+U single point (140 atoms, 50 k-points, spin-polarised, cell with vacuum): 1.8 h on 32 vCPUs (Intel Xeon).", "r²SCAN+U relaxation in a fixed cell (42 atoms, 9 k-points, spin-polarised, cell with vacuum, 9 steps): 28 min on 16 vCPUs (AMD EPYC).", "r²SCAN+U relaxation in a fixed cell, 14 runs (spin-polarised): from 36 s (14 atoms, 96 k-points, 5 steps) to 34 min (70 atoms, 49 k-points, cell with vacuum, 5 steps) on 16 vCPUs, summing to 2.8 h.", "r²SCAN+U single point with band energies, 4 runs (spin-polarised, cell with vacuum): from 17 min (140 atoms, 15 k-points, bands at 22 k-points) to 42 min (140 atoms, 9 k-points, bands at 20 k-points) on 16 vCPUs, summing to 1.8 h.", "r²SCAN+U single point with band energies (14 atoms, 48 k-points, bands at 1 k-point, spin-polarised): 19 s on 4 vCPUs (Intel Xeon).", "HSE06 single point with band energies (14 atoms, 48 k-points, bands at 2 k-points, spin-polarised): 66 s on 16 vCPUs (Intel Xeon).", "HSE06 single point, with its SCF unconverged, 2 runs (42 atoms, 16 k-points, spin-polarised, cell with vacuum): 6.8 to 44 min each on 16 vCPUs.", "HSE06 single point, with its SCF unconverged, 5 runs (84 atoms, spin-polarised, cell with vacuum): from 43 min to 63 min (both of those: 6 k-points) on 32 vCPUs (Intel Xeon), summing to 4.2 h.", "HSE06 single point, unfinished (84 atoms, 4 k-points, spin-polarised, cell with vacuum): 5.0 h on 32 vCPUs (Intel Xeon).", "r²SCAN+U single point, with its SCF unconverged (70 atoms, 16 k-points, spin-polarised, cell with vacuum): 39 min on 16 vCPUs (AMD EPYC).", "r²SCAN+U single point, with its SCF unconverged, 2 runs (70 atoms, 100 k-points, spin-polarised, cell with vacuum): 3.4 to 6.1 h each on 32 vCPUs (Intel Xeon).", "r²SCAN+U single point (70 atoms, 16 k-points, spin-polarised, cell with vacuum): 2.0 h on 32 vCPUs (AMD EPYC).", "r²SCAN+U single point, out of memory (70 atoms, 100 k-points, spin-polarised, cell with vacuum): 18 s on 32 vCPUs (Intel Xeon).", "Together these used 904 vCPU-hours."]}}